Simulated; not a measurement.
{"property": "capture of carriers at a defect's level", "host": "wurtzite ZnO", "formula": "ZnO", "space_group": "P6_3mc", "defect": "Cu on a site of Zn next to N on a site of O", "symbol": "Cu_Zn–N_O", "level": "(+2/+1)", "method": "Every value is calculated by DFT, and not measured, in our plane-wave PAW DFT code. Each is under its method's name: the screened hybrid HSE06; DD-r²SCAN, which is r²SCAN with a share of 1/ε∞ = 0.229 of unscreened exact exchange; the middle-range hybrid HISS; or plain r²SCAN, whose gap is too narrow. The cell has 140 sites, on r²SCAN's lattice, with one mean-value k-point and smooth cutoffs centred on 510 eV (HSE06 and HISS) and 540 eV (DD-r²SCAN and r²SCAN). Each charge's start came from a search of many sites, shapes and spins in r²SCAN and HSE06, on an earlier build. HSE06 relaxed those starts. To find two states that a downhill path joins, one charge's structure is then given the other charge and relaxed. Each method relaxed both states at those spins, and followed each along the line through the minima, with closed shells kept unpolarised. Lower electronic states were searched for at both minima's structures, and not at the other points. The points take a looser SCF tolerance than the default, which moved a test's energy by under 0.2 meV. Where the carrier leaves its orbital on the defect, the difference of the two curves is extended as a straight line. Levels have Kumagai and Oba's correction (Phys. Rev. B 89, 195205), and count from that method's own band edges. The ions beyond the cell are added, as a second vibration that a point charge displaces, to the relaxation energies, Huang–Rhys factors, light, barriers and cross-sections. Cross-sections follow Alkauskas, Yan and Van de Walle (Phys. Rev. B 90, 075202), on each method's anharmonic curves. All take HSE06's electron–phonon coupling with the bands within 26 meV of the edge, uncorrected for the cell's charge, and a point charge's Sommerfeld factor at HSE06's harmonic mean mass. That analysis is by our own code. There is no spin–orbit coupling, dispersion term, vibrational entropy or narrowing of the gap by vibrations.", "lab_check": {"result": "This kind missed most of the marks that were set before it was compared with measurements. Only its levels passed. The figures are HSE06's, mostly for Si, Ge and GaN, and no gate oxide or silicon nitride was checked.", "levels": "Passed in HSE06 and DD-r²SCAN, and missed in the other two. 55 of 57 were found, and missed by 0.13 eV on average (10% of the gap), and by up to 0.67. DD-r²SCAN's missed by 0.13, HISS's by 0.18 and r²SCAN's by 0.28. Differences within a host missed by 0.14 eV, which is 90% of their mean size, though those over 0.2 eV had the right sign in 93% of pairs. The only three in oxides (Ga₂O₃ and ZnO) were all about 0.4 eV too shallow (34 to 71% of their depth). HSE06's gaps of GaN and AlN are 8% too narrow, and the other hybrids' 5 to 16% too wide. Oxides' gaps may be further off.", "relaxation_energies": "Missed. 20 were too large by 0.17 eV on average (53% of the measured mean), as an offset and not a factor, and the other hybrids' were larger still. In GaN about 0.07 eV of that comes from how the measured ones are defined. Changes within a host were good to 28%, and those over 0.1 eV had the right sign in 96% of pairs. Ten phonon energies were 37% too low, largely as they leave out the ions beyond the cell.", "light": "Missed. All 16 energies were too low, by 0.45 eV on average (17%; DD-r²SCAN's missed by 12% and HISS's by 11%) and by up to 1.3 in ZnO, though changes over 0.2 eV within a host all had the right sign. Ten widths in GaN were within 11% on average, but their order was unreliable.", "cross_sections": "Missed badly. 30 of 44 got a value. The 16 that release under three times their relaxation energy were off by a median factor of 10, and by up to 10⁵. The other 14 were off by a median factor of about 6,000, and by up to 10¹⁰ or more, nearly all too low, as were all 7 at attractive centres.", "barriers": "Missed. The cross-sections' own had a value for only 11, which missed by 0.02 eV on average, or as much as their size. Of the 16 classical barriers on the curves, 8 were under 0.1 eV, and the rest were 0.12 to 2.3 eV. So a high barrier or a small cross-section here doesn't show that the real capture is slow."}, "known_error": "A random sample, of 69 levels of 25 defects, was repeated in HSE06 in a cell about twice as large, at one k-point. In gaps over 2 eV the levels moved by 0.3% of the gap on average, the relaxation energies by 1.5% of their mean and the barriers by 5% of theirs. In narrower gaps those were 1.3%, 7% and 27%, the last mostly in a few cases. Cross-sections typically moved under twofold, but at worst by over 10⁵ (in Ge). By the later, fuller set of those repeats, about one in nine distances between the minima, and one in seven Huang–Rhys factors, moved by 10% or more. Searching 26 crossings in all coordinates changed their barriers by about 20% of their mean, and lowered 5 by over 0.1 eV. In a small cell, VASP's HSE06 repeated 172 sums of the two relaxation energies to 0.3% of their mean in the wider gaps, and to 0.5% in the narrower. In one more it ended in another electronic state, and was 55% higher. A barrier that rests on an extended curve is rough. Searching 61 defects again, with three times the random moves, found a lower state at 7 of their 183 stable charges (4%).", "definitions": "Q is the mass-weighted distance along the straight line from the higher charge's minimum (x = 0) to the lower's (x = 1). A charge's relaxation energy is its energy at the other's structure above its own minimum. Its phonon energy is from the cell's curvature along Q about that minimum, and its Huang–Rhys factor counts the phonons in its relaxation. A barrier on the curves is the least classical energy at which the two states meet, with the carrier at its band's edge. Tunnelling or a crossing off the line can make a real activation energy far lower, and a repulsive centre's field adds to it. Marcus's is (released − λ)²/4λ, for the mean relaxation energy λ, where the two are within twofold. A capture is inverted if it releases more than the final charge's relaxation energy. Light's energies are vertical ones, between the level and that band's edge. They're given where they lie in the gap and both charges keep the carrier on the defect, and don't show that it glows. A width is at half height, for a Gaussian. It takes one vibration along the line for all those in the cell, and so is narrower than they would give wherever soft and stiff ones both take part. A cross-section is for direct capture by many phonons alone, into one final structure, and is the coefficient over √(3kT/m), with the density-of-states mass. It leaves out capture through excited or hydrogen-like states, other vibrations, Auger capture and light, so a real one can be far larger. The carrier is taken to be in its band, though many oxides trap holes by themselves. A host's atom between the sites, with an empty site beside it, has sometimes just swung aside by about 1 Å, with its bonds whole. A small v is a vacancy.", "notes_with_values_in_HSE06_unless_they_name_another_method": ["Some of these results are doubtful; see the notes after them."], "band_gap_eV": {"HSE06": 2.54, "DD-r²SCAN": 3.35, "HISS": 3.46, "r²SCAN": 1.26}, "level_above_valence_band_eV": {"HSE06": 2.37, "DD-r²SCAN": 2.84, "HISS": 3.04, "r²SCAN": 1.36}, "distance_between_the_minima_u½Å": {"HSE06": 5.65, "DD-r²SCAN": 5.66, "HISS": 5.5, "r²SCAN": 6.09}, "longest_move_of_an_atom_Å": {"HSE06": 0.44, "DD-r²SCAN": 0.45, "HISS": 0.43, "r²SCAN": 0.48}, "part_of_each_relaxation_energy_from_ions_beyond_the_cell_eV": 0.21, "states": [{"charge": 2, "net_spin_μB": 2, "structure_in_HSE06": "One N lies between the sites, with 1 O at 1.35 Å, 1 Cu at 1.87 Å and 1 Zn at 2.13 Å. One Cu lies 0.69 Å from a 4-fold site of Zn, with 2 O at 1.85 Å and 1 N at 1.87 Å. A 4-fold site of O is empty, 1.69 Å from the N and 2.35 Å from the Cu. Those two atoms are 1.87 Å apart.", "relaxation_energy_eV": {"HSE06": 1.23, "DD-r²SCAN": 1.29, "HISS": 1.36, "r²SCAN": 1.1}, "phonon_energy_meV": {"HSE06": 16, "DD-r²SCAN": 16, "HISS": 17, "r²SCAN": 14}, "Huang_Rhys_factor": {"HSE06": 68.0, "DD-r²SCAN": 70.0, "HISS": 71.0, "r²SCAN": 66.0}}, {"charge": 1, "net_spin_μB": 3, "structure_in_HSE06": "One N lies between the sites, with 1 O at 1.35 Å, 1 Cu at 1.85 Å and 1 Zn at 2.15 Å. One Cu lies 0.66 Å from a 4-fold site of Zn, with 1 N at 1.85 Å and 2 O at 1.86 Å. A 4-fold site of O is empty, 1.88 Å from the N and 2.30 Å from the Cu. Those two atoms are 1.85 Å apart.", "relaxation_is_a_rough_one_from_an_extended_curve_in": "HSE06, DD-r²SCAN, HISS and r²SCAN", "relaxation_energy_eV": {"HSE06": 1.17, "DD-r²SCAN": 1.02, "HISS": 1.11, "r²SCAN": 0.82}, "phonon_energy_meV": {"HSE06": 16, "DD-r²SCAN": 17, "HISS": 18, "r²SCAN": 14}, "Huang_Rhys_factor": {"HSE06": 62.0, "DD-r²SCAN": 50.0, "HISS": 53.0, "r²SCAN": 46.0}}], "electron_capture": {"reaction": "Cu_Zn–N_O(+2) + e⁻ → Cu_Zn–N_O(+1)", "centre": "attractive", "energy_released_eV": {"HSE06": 0.17, "DD-r²SCAN": 0.51, "HISS": 0.42, "r²SCAN": -0.11}, "barrier_rests_on_an_extended_curve_in": "HSE06, DD-r²SCAN, HISS and r²SCAN", "barrier_on_the_curves_eV": {"DD-r²SCAN": 0.07}, "Marcus's_barrier_eV": {"HSE06": 0.22, "DD-r²SCAN": 0.09, "HISS": 0.14, "r²SCAN": 0.3}, "absorbed_light_that_frees_the_carrier_eV": {"HSE06": 1.4, "DD-r²SCAN": 1.8, "HISS": 1.78, "r²SCAN": 1.0}, "doubts_on_the_cross_section": "An attractive centre often captures much faster through its hydrogen-like states. A value over 1.7e-13 cm² passes what s-wave scattering allows at 300 K, so it only shows that the capture is very fast.", "direct_multiphonon_cross_section_at_300_K_cm²": {"HSE06": 2.5e-15, "DD-r²SCAN": 9.5e-13, "HISS": 1.3e-13, "r²SCAN": 1.6e-16}, "its_range_among_the_hybrids_in_decades": 2.6, "in_HSE06": {"coupling_eV_per_u½Å": 0.17, "coupling_taken_at": "Cu_Zn–N_O(+1)", "Sommerfeld_factor_at_300_K": 18.0, "coefficient_at_300_K_cm³_per_s": 5.9e-08, "cross_section_cm²": {"150 K": 1.2e-17, "450 K": 1.6e-14}, "its_activation_energy_near_300_K_eV": 0.15}}, "hole_capture": {"reaction": "Cu_Zn–N_O(+1) + h⁺ → Cu_Zn–N_O(+2)", "centre": "repulsive", "energy_released_eV": {"HSE06": 2.37, "DD-r²SCAN": 2.84, "HISS": 3.04, "r²SCAN": 1.36}, "barrier_rests_on_an_extended_curve_in": "r²SCAN", "barrier_on_the_curves_eV": {"r²SCAN": 0.02}, "Marcus's_barrier_eV": {"HSE06": 0.28, "DD-r²SCAN": 0.61, "HISS": 0.66, "r²SCAN": 0.04}, "emitted_light_eV": {"HSE06": 1.14, "DD-r²SCAN": 1.55, "HISS": 1.68, "r²SCAN": 0.26}, "its_width_at_0_K_eV": {"HSE06": 0.42, "DD-r²SCAN": 0.43, "HISS": 0.45}, "doubts_on_the_cross_section": "The coupling along the line is very weak, as it is where symmetry forbids it, so other vibrations, or a band just past the edge, may carry the capture.", "direct_multiphonon_cross_section_at_300_K_cm²": {"HSE06": 1.3e-23, "DD-r²SCAN": "under 1e-24", "HISS": "under 1e-24"}, "in_HSE06": {"coupling_eV_per_u½Å": 0.0028, "coupling_taken_at": "Cu_Zn–N_O(+1)", "Sommerfeld_factor_at_300_K": 0.0015, "coefficient_at_300_K_cm³_per_s": 1.2e-16, "cross_section_cm²": {"150 K": "under 1e-24", "450 K": 2.9e-22}, "its_activation_energy_near_300_K_eV": 0.2}}, "agreement_between_methods": {"the_level_lies": {"in the gap's upper half": "HSE06, DD-r²SCAN and HISS", "outside the gap": "r²SCAN"}, "the_lower_barrier_on_the_curves_is": {"the electron's": "HSE06, DD-r²SCAN and HISS", "the hole's": "r²SCAN"}, "the_electron's_capture_is": {"not inverted": "HSE06, DD-r²SCAN, HISS and r²SCAN"}, "the_hole's_capture_is": {"inverted": "HSE06, DD-r²SCAN, HISS and r²SCAN"}, "range_of_λ_among_the_hybrids_as_percent_of_its_mean": 7}, "atoms_in_HSE06": {"orbital_that_takes_the_carrier": "By Löwdin's projections at x = 0.75 and one k-point, which can make like atoms differ, it has 22% on Zn2 (mostly s), 22% on Zn3 (mostly s) and 8% on Zn1 (mostly s), and 8% on the half of the atoms that is furthest from the defect.", "bonds_and_near_distances_that_change_most_Å_from_+2_to_+1": ["Zn2–Zn3 3.98 → 3.17", "Cu1–Zn3 3.64 → 3.30", "Cu1–Zn2 3.63 → 3.29", "N1–Zn3 3.61 → 3.40", "N1–Zn2 3.59 → 3.39", "Zn4–O1 2.375 → 2.203", "O8–Zn2 1.883 → 1.962", "Zn3–O5 1.883 → 1.960", "Zn2–O6 1.886 → 1.954", "Zn3–O7 1.888 → 1.954", "Zn3–O4 1.897 → 1.958"], "columns": "atom | place at x = 0, in Å from the defect's middle | move to x = 1, in Å | moments at x = 0 and 1, in μB | Bader charges likewise", "nearest_atoms": ["N1 | 0.76 -0.44 -0.15 | 0.08 -0.05 -0.16 | 0.89 0.92 | -0.33 -0.33", "Cu1 | -0.65 0.38 -1.06 | 0.01 -0.01 0.05 | 0.58 0.63 | 0.97 0.93", "O1 | 1.58 -0.92 -1.11 | 0.08 -0.04 -0.16 | 0.25 0.27 | -0.82 -0.82", "O2 | -0.13 2.11 -1.43 | -0.01 0.00 -0.01 | 0.07 0.08 | -1.26 -1.27", "O3 | -1.89 -0.94 -1.42 | 0.00 0.01 -0.01 | 0.07 0.08 | -1.26 -1.27", "Zn1 | 1.65 -0.96 1.71 | -0.12 0.07 -0.02 | 0.04 0.13 | 1.28 1.22", "Zn2 | -2.09 -1.09 1.94 | 0.34 0.27 -0.09 | 0.00 0.21 | 1.26 1.04", "Zn3 | -0.10 2.36 1.95 | -0.06 -0.43 -0.09 | 0.00 0.21 | 1.26 1.04", "O4 | -0.11 1.93 3.80 | 0.00 0.00 0.02 | 0.00 0.04 | -1.29 -1.30", "O5 | 1.54 2.88 1.20 | -0.07 -0.07 0.02 | 0.00 0.02 | -1.29 -1.30", "O6 | -3.37 0.07 1.19 | 0.01 -0.01 0.01 | 0.00 0.03 | -1.29 -1.30", "O7 | -1.75 2.88 1.20 | 0.01 -0.01 0.01 | 0.00 0.03 | -1.29 -1.30", "O8 | -1.72 -2.78 1.20 | 0.02 0.10 0.02 | 0.00 0.02 | -1.29 -1.30", "Zn4 | 1.48 -0.85 -3.48 | 0.00 -0.01 0.02 | 0.01 0.01 | 1.31 1.31"]}, "curves_in_HSE06": {"columns": "x | Q in u½Å | the cell's energy in eV above its own minimum, of Cu_Zn–N_O(+2) | of Cu_Zn–N_O(+1). Brackets mark a point that the curve leaves out, as one charge's electrons are changing their state there or before it, and a dash one that wasn't obtained.", "points": ["-1.65 | -9.32 | 2.608 | (2.823)", "-1.22 | -6.90 | 1.409 | (1.662)", "-0.80 | -4.52 | 0.601 | (0.884)", "-0.38 | -2.14 | 0.135 | (0.432)", "0.00 | 0.00 | 0.000 | (0.278)", "0.25 | 1.41 | 0.060 | (0.256)", "0.50 | 2.82 | 0.246 | (0.178)", "0.75 | 4.24 | 0.564 | 0.057", "1.00 | 5.65 | 1.021 | 0.000", "1.41 | 7.97 | 2.071 | 0.206", "1.69 | 9.53 | 2.961 | 0.627", "1.99 | 11.25 | (4.074) | 1.442", "2.27 | 12.84 | – | 2.692"]}, "host_crystal": {"primitive_cell_Å": ["3.2354 0.0000 0.0000", "-1.6177 2.8020 0.0000", "0.0000 0.0000 5.2115"], "supercell_matrix": [[2, 4, -1], [1, -3, -1], [-4, -3, -1]], "nearest_image_Å": 12.4, "means_over_directions_in_r²SCAN": {"optical_permittivity": 4.36, "static_permittivity": 9.08, "mean_longitudinal_optical_phonon_meV": 70}, "masses_of_one_band_and_valley_in_HSE06": {"electron": {"density_of_states": 0.25, "harmonic_mean": 0.25}, "hole": {"density_of_states": 1.7, "harmonic_mean": 0.7}}}, "notes_on_the_results": {"notes_with_values_in_HSE06_unless_they_name_another_method": ["In Cu_Zn–N_O(+2), N has left its site.", "This Cu_Zn–N_O(+1) lies 1.43 eV above the lowest that was found at that charge, and so is metastable. The level between the two charges' lowest states is at 0.94 eV from the valence band's edge.", "In Cu_Zn–N_O(+1), N has left its site.", "Cu_Zn–N_O(+1) is never the lowest charge (a negative U), by at least 0.18 eV: +2 and 0 are equal at 0.76 eV from the valence band's edge.", "In r²SCAN the level lies outside the gap, so one of the two charges would give up its carrier to a band."]}, "run_times": ["HSE06 relaxation and search for lower electronic states in our DFT code, 4 runs (140 atoms): 31 to 49 s each on one H100.", "HSE06 in our DFT code: both charges' relaxations, the points of both curves, and the searches for lower electronic states (140 atoms): 245 s on one H100.", "HSE06 relaxation of the perfect supercell, and band edges in the primitive cell, in our DFT code (140 atoms): 13 s on one H200.", "HSE06 electron–phonon couplings with the band edges in our DFT code (140 atoms): 76 s on one H100.", "DD-r²SCAN in our DFT code: both charges' relaxations, the points of both curves, and the searches for lower electronic states (140 atoms): 425 s on one H100.", "DD-r²SCAN relaxation of the perfect supercell, and band edges in the primitive cell, in our DFT code (140 atoms): 17 s on one H200.", "HISS in our DFT code: both charges' relaxations, the points of both curves, and the searches for lower electronic states (140 atoms): 328 s on one H100.", "HISS relaxation of the perfect supercell, and band edges in the primitive cell, in our DFT code (140 atoms): 26 s on one H200.", "r²SCAN in our DFT code: both charges' relaxations, the points of both curves, and the searches for lower electronic states (140 atoms): 1,095 s on 32 vCPUs (AMD EPYC 9755).", "r²SCAN relaxation of the perfect supercell, and band edges in the primitive cell, in our DFT code (140 atoms): 12 s on 32 vCPUs (AMD EPYC)."]}